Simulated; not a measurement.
{"formula": "CaNi2(P2O7)2", "space_group": "P1", "property": "band gap", "method": {"name": "HSE06, without phonons or spin–orbit coupling", "program": "dft", "known_error": "In our tests on 44 magnetic insulators of 3d metals, HSE06 missed the measured gap, mostly an edge of absorption, by 0.7 eV on average, and was usually too wide."}, "notes": ["Whether the gap is direct is judged in the zone of the magnetic cell, which is twice as large as the crystal's primitive cell and folds its bands.", "HSE06 can hold up moments and open a false gap in a compound that is really a metal, as many with one d electron or a mixed valence are.", "The remaining notes are on the crystal's structure and ground state.", "r²SCAN+U can choose the wrong magnetic order, or give one to a crystal that really has none."], "values": {"band_gap_eV": 1.11, "gap_type": "indirect, but nearly direct", "least_direct_gap_eV": 1.13, "sizes_of_the_largest_moments_within_atomic_spheres_μB": {"Ni": 1.82, "O": 0.41}}, "structure": {"cell": {"a": 6.425, "b": 6.544, "c": 6.437, "alpha": 67.09, "beta": 88.53, "gamma": 84.12}, "sites": [["Ca", "1a", -0.0246, 0.0277, -0.0611], ["Ni", "1a", 0.2226, 0.1703, 0.387], ["Ni", "1a", 0.5112, 0.3751, 0.9662], ["P", "1a", 0.0057, 0.5015, 0.9343], ["P", "1a", 0.2468, 0.6386, 0.5059], ["P", "1a", 0.4892, 0.9058, 0.8459], ["P", "1a", 0.7313, 0.0556, 0.4269], ["O", "1a", 0.0703, 0.6469, 0.6802], ["O", "1a", 0.203, 0.4673, 0.4115], ["O", "1a", 0.1925, 0.3204, 0.0369], ["O", "1a", 0.2456, 0.8746, 0.3367], ["O", "1a", 0.2821, 0.0225, 0.7252], ["O", "1a", 0.4522, 0.5336, 0.6364], ["O", "1a", 0.4733, 0.6712, 1.0072], ["O", "1a", 0.5396, 0.2124, 0.3066], ["O", "1a", 0.5853, 0.0596, 0.9371], ["O", "1a", 0.6483, 0.8837, 0.6561], ["O", "1a", 0.8131, 0.922, 0.2889], ["O", "1a", 0.8247, 0.3775, 0.9159], ["O", "1a", 0.909, 0.1571, 0.4892], ["O", "1a", 0.9614, 0.6619, 0.0451]], "relaxed_in": "r²SCAN+U (U = 2.4 eV on Ni)", "starting_structure": "a calculated one from the Materials Project"}, "ground_state": {"method": "r²SCAN+U", "program": "dft", "energy_above_hull_meV_per_atom": 109, "band_gap_eV": 0.4, "magnetic_order": "antiferromagnetic"}, "run_times": {"this_property": ["HSE06 single point with band energies (42 atoms, 18 k-points, bands at 7 k-points, spin-polarised): 2.9 min on 16 vCPUs (AMD EPYC)."]}}